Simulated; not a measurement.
{"formula": "Sc4PdAg3", "space_group": "P4/mmm", "property": "vacancy", "of": {"defect": "Pd vacancy", "charge": 0}, "method": {"name": "r²SCAN supercell, relaxed in a fixed cell", "program": "dft", "known_error": "In 25 pure metals the vacancy's energy was 0.3 eV from the measured one on average and up to 1.1 eV off; no alloy or metallic compound was checked, and of magnetic compounds only two oxides, whose O vacancies were 0.3 and 0.9 eV too high."}, "notes": ["It is in a supercell of 64 atoms that repeats every 9.5 Å.", "In the compound the chemical potential of Pd is at most its element's, and wherever it is lower, the vacancy costs less by as much."], "values": {"formation_energy_with_its_atom_put_in_its_element_eV": 2.4, "the_same_with_no_atom_moved_eV": 2.42, "element_as": "fcc Pd (space group Fm-3m, ferromagnetic in r²SCAN, unlike the real metal; the moments lower that metal by about 10 meV per Pd atom)", "change_of_net_moment_muB": 0.0}, "structure": {"cell": {"a": 3.371, "c": 13.652}, "sites": [["Sc", "2g", 0, 0, 0.1168], ["Sc", "2g", 0, 0, 0.3724], ["Pd", "1c", 0.5, 0.5, 0], ["Ag", "1d", 0.5, 0.5, 0.5], ["Ag", "2h", 0.5, 0.5, 0.246]], "relaxed_in": "r²SCAN", "starting_structure": "a calculated one from the Alexandria database"}, "ground_state": {"method": "r²SCAN", "program": "dft", "energy_above_hull_meV_per_atom": 3, "magnetic_order": "none"}, "notes_on_the_results": {"notes": ["Relaxing moves the nearest atoms: 8 Sc by 0.03 Å inwards; 2 Ag by 0.01 Å outwards; 4 Pd by 0.02 Å outwards.", "A learned potential (PET-OMat) gave DFT its first guess, and found no other low minimum by pushing the atoms around this vacancy."]}, "run_times": {"this_property": ["The learned potential PET-OMat, relaxations of a supercell with a vacancy (63 atoms, 1 defect position): 36 s on 16 vCPUs (AMD EPYC).", "r²SCAN relaxation in a fixed cell, 2 runs (18 k-points, 3 steps): 22 s (64 atoms) and 23 s (63 atoms) on 16 vCPUs.", "r²SCAN single point, 4 runs (63 atoms): from 15 s (18 k-points) to 65 s (18 k-points, spin-polarised) on 16 vCPUs, summing to 3.2 min.", "r²SCAN single point, 2 runs (8 atoms): 6 s (144 k-points) and 14 s (864 k-points) on 4 vCPUs (Intel Xeon).", "Together these used 74 vCPU-minutes.", "Its runs, timed or not, include those on the perfect crystal, but not any shared ones behind its element's energy."]}}